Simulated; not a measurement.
{"formula": "Ta6Co16Si7", "space_group": "Fm-3m", "property": "magnetocrystalline anisotropy and orbital moments", "method": {"name": "r²SCAN with spin–orbit coupling, by second variation with a local stand-in for r²SCAN's exchange–correlation kernel in the spins' response", "program": "dft", "known_error": "We haven't tested its orbital moments against measurements."}, "notes": ["Orbital moments are means over a site's atoms, within atomic spheres, in second variation, and positive where parallel to the atom's spin.", "The finest k-mesh has 125 points, with 188 empty bands and a smearing of 0.1 eV.", "The remaining notes are on the crystal's structure and ground state.", "r²SCAN can give a metal moments that are too large, or that the real one lacks, and can choose the wrong order."], "caution": "The crystal's structure or ground state is in some doubt; see the notes after the results.", "structure": {"cell": {"a": 11.122}, "sites": [["Ta", "24e", 0.2968, 0, 0], ["Co", "32f", 0.1183, 0.1183, 0.1183], ["Co", "32f", 0.3295, 0.3295, 0.3295], ["Si", "4a", 0, 0, 0], ["Si", "24d", 0, 0.25, 0.25]], "relaxed_in": "r²SCAN", "starting_structure": "a calculated one from the Materials Project"}, "values": {"anisotropy_constant_MJ_per_m3": null, "orbital_moments_μB": {"spins along a": {"Co1": 0.042, "Co2": 0.056}}}, "ground_state": {"method": "r²SCAN", "program": "dft", "energy_above_hull_meV_per_atom": 0, "magnetic_order": "antiferromagnetic", "kind_of_order_is_decided_in_this_method": false}, "notes_on_the_results": {"notes": ["In the calculated order, spins are parallel out to 2.50 Å, and opposed in all of the Co1–Co1 pairs at 2.63 Å and in none at 3.72 Å. An element's sites are numbered as they come in the structure. The real crystal's pattern can be another.", "Spin–orbit coupling is added to the collinear state by second variation. In r²SCAN the spin moments within atomic spheres are Co1 ±0.87, Co2 ±1.11 μB.", "The crystal and its order are cubic, so to second order in the coupling no direction is favoured. The fourth-order constant that is left isn't calculated. In a metal it is usually some hundredths of a MJ/m³, but can be much more where an atom has a large orbital moment.", "The remaining notes are on the crystal's structure and ground state.", "The magnetic order is undecided, since the lowest states are too close to rank with confidence."]}, "run_times": {"this_property": ["r²SCAN single point with force-theorem magnetic anisotropy (29 atoms, 5×5×5 k-mesh, spin-polarised): 2.5 min on 16 vCPUs (AMD EPYC)."]}}